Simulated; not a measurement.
{"title": "Selective deposition: a molecule's loss from a full layer of SiMe₃(NMe₂) [(dimethylamino)trimethylsilane] on bare cubic TaN(100), distorted, by NH₃ [ammonia]", "notation": "A star marks what is bound to the surface. Where an atom or a bond is called the face's, it may be the layer's.", "scope": "Only a few sorts of loss were searched, and “the by-product” is whatever leaves the layer. The co-reactant has to react within the layer. Any that splits elsewhere on the metal and diffuses in is left out. No other isomer of what leaves was searched.", "series": [{"series": "Selective deposition: a molecule's loss from a layer of SiMe₃(NMe₂) [(dimethylamino)trimethylsilane] on each surface, by NH₃ [ammonia]", "what_changes": "the surface"}, {"series": "Selective deposition: a molecule's loss from a layer of each inhibitor on bare cubic TaN(100), distorted, by NH₃ [ammonia]", "what_changes": "the inhibitor"}, {"series": "Selective deposition: a molecule's loss from a layer of SiMe₃(NMe₂) [(dimethylamino)trimethylsilane] on bare cubic TaN(100), distorted, by each co-reactant", "what_changes": "the co-reactant"}], "method": {"slab": "The slab was cut from the bulk crystal, with 3 atomic layers. The lowest is held at the bulk's places. The best arrangements from annealing with the learned potential PET-MAD-S were at most 0.01 eV lower in DFT. It carries a layer of SiC₅H₁₄N from SiMe₃(NMe₂), held by C–Ta and N–Ta bonds (SiMe₃(NMe₂) → SiC₅H₁₄N* + ½ H₂), with 3 in the cell, or 1.9 per nm². Learned potentials proposed that packing, and it's full by our own criterion. For each sort of loss up to three molecules were tried, from the half that the potential finds better held (or the nearest pairs, for a disulfide), and the easiest is given. A weaker one may go sooner, and the last ones later. For this record DFT relaxed all but the 32 held atoms of the slab's 159 (Ta₄₈Si₃C₁₅H₄₂N₅₁), in a periodic cell of 12.41 by 12.41 Å at 90° (1.54 nm²) that is 25 Å high.", "dft": "Plane-wave PAW DFT, with a cutoff of 510 eV (around which the plane waves fade out), a 3×3 mesh of k-points centred on Γ, Gaussian smearing of 0.2 eV and a dipole correction. Each gas is one molecule in a box, at the same cutoff. Structures were converged on r²SCAN+rVV10's own forces, to 0.03 eV/Å unless a doubt says otherwise, by our optimiser, in which a learned potential only chooses the next point. Each energy is then a single point with a search for lower electronic states, magnetic ones included. The values in optB88-vdW, rev-vdW-DF2 and RPBE are such single points on r²SCAN+rVV10's structures, and not those methods' own minima or saddles. RPBE has no dispersion term, so can put a state that dispersion binds, as it does a large adsorbed molecule, far too high.", "search_for_poses": "The bound state is the lowest unreacted one that the searches for reactions met, so only places near the reacting sites were tried.", "search_for_reactions": "The sorts of reaction were chosen by rule, from the molecule's groups and the face's sites. Each was searched with the potential PET-MAD (PET-MAD-S 1.6, learned from r²SCAN without spin), with D3(BJ) added, from many docked starts at a few sites of each kind, by climbing from half-made bonds and by driving them. It would flatten this face, so its forces on the face's atoms were shifted to vanish at DFT's structure. DFT followed the likeliest paths of the likeliest sorts, going by their tops and by how firmly their products are held. A product is its own path's, and a lower one may lie at another site. A saddle has a negative curvature in DFT, and was followed down on both sides. No barrier was searched for between the gas, the bound state and a path's own start. A lower path, or another reaction altogether, may exist.", "warnings": "The optimiser's points go through the program's interface for dynamics, which can warn of a trajectory's energy whenever the search jumps to an unrelated structure. A real change of electronic state at a given structure shows against its single point, and is then listed as a doubt.", "states": "All of these are r²SCAN+rVV10's, unless a key names another method. An atom's number is its place in the cell, and a bonded neighbour is any atom within about 1.3 times the sum of the covalent radii, which at a saddle can be a mere contact. Energies count from the surface before the step, with any arriving gas far away. An imaginary wavenumber is from DFT's curvature along a direction that the optimiser's model gave, so its size is a lower limit. Atoms' moments are Hirshfeld's. Where a molecule has no bound empty level, its LUMO is a state of its box. A d band's centre is taken from 10 eV below the Fermi level to 5 eV above. The dipole is the whole cell's, and is positive where its positive end is on top. Lists of vibrations hold the other atoms still, and so can give a smaller imaginary one. Positions are those of the molecule and the atoms that hold it, with the vacuum along +z."}, "known_errors": ["This method's transition states missed our check against measurements: r²SCAN+rVV10 put 18 of 19, mostly of small molecules on silicon and metals, lower against the gas than experiments do, and was off by 0.38 eV on average (76% of their mean size, or 3.7 decades in a rate at 250 °C), and rev-vdW-DF2 by 0.30 eV (59%). A second check judged r²SCAN+rVV10's mean errors by pass marks that we fixed beforehand. Its measurements are mostly of small molecules, and its desorptions mostly of weakly bound ones, near 200 K. The 55 free-energy barriers to desorption from metals were 22% off, mostly too high, which passes, but is no better than guessing one value for all (rev-vdW-DF2 was 30% off, mostly too low, and misses). Without Au and Ag r²SCAN+rVV10's error is 32%, which would miss. The 31 on bare oxides and graphite were 18% off, which passes (rev-vdW-DF2 was 29% off, and misses). The 20 prefactors of desorption were 1.5 decades off, mostly too high, which only just passes, but is no better than guessing one value for all. The 16 free-energy barriers to a first reaction on metals were 26% off, mostly too low, which misses (rev-vdW-DF2 was 26% off, mostly too low, and misses). The 14 free-energy barriers to a layer's decomposition on metals were 51% off, mostly too high, which misses, and is no better than guessing one value for all (rev-vdW-DF2 was 50% off, and misses). The worst was four times too high, in a perfect layer that left its fragments no free site, and 3 more layers gave no value. The 10 chances that a precursor reacts at a collision were 4.2 decades off, too high in 8, which misses, and is no better than guessing one value for all (rev-vdW-DF2 was 4.0 decades off, too high in 8, and misses). About half of those references are our estimates from the dose that saturates a face, whereas the calculation is for its best site. The 12 chances that H₂ or CH₄ reacts at a collision with a metal were 1.6 decades off, too high in 12, which passes (rev-vdW-DF2 was 1.0 decades off, too high in 10, and passes). The 43 full layers' densities were 27% off, which misses. On metals the outcome was right for 42 of 43 molecules that react on heating, and 18 of 27 that leave whole, which misses. Another 5 of its slowest cases hadn't ended. No rate was checked for a precursor of Mo, Ru or Hf, on a native oxide, or for any precursor on a layer.", "Outside the rates, energies are electronic ones, extrapolated to no smearing, with no zero-point, thermal or entropy terms and no spin–orbit coupling. They hold for this slab and coverage, and the slab's size wasn't varied for this case.", "The layer is one small, perfect patch, and its neighbours' rearranging adds noise to every energy. A molecule beside a gap, a step or an earlier loss may go much sooner. One that has made further bonds to the face or to its neighbours, which this layer leaves out, may go much later.", "These are calculated steps on ideal slabs, and no forecast of whether or where a film grows, even where the methods agree. A rule that we built on such steps called 22 of 50 published cases of selective deposition rightly (44%), where always saying “no selectivity” gets 25.", "The TaN(100) slab isn't in its lowest form. The values here count from the slab as it was prepared, unless they say otherwise. We didn't test whether a state has taken a lower form.", "Our TaN(100) has only three planes, which may be too few. "], "doubts": ["Real cubic TaN has vacancies. This perfect, thin slab distorts, which lifts one top N in four and lowers the energy by about 0.17 eV for each top Ta. That pattern is this cell's, not a measured one, and an adsorbate can change it.", "Some of these results are doubtful; see the notes after them."], "binding": {"value": {"quantity": "adsorption energy, which is negative where it binds. With its sign turned it's the barrier to desorption, if none lies in the way of adsorption", "eV": {"r²SCAN+rVV10": -1.3, "optB88-vdW": -1.23, "rev-vdW-DF2": -1.18, "RPBE": -0.56}, "agreement": "The slab's 3 methods with dispersion agree on the sign, and span 0.12 eV, or 9% of r²SCAN+rVV10's value. RPBE, without dispersion, has the same sign as r²SCAN+rVV10."}, "held_by": "1 bond between its N and the face's Ta", "shortest_distances_Å": {"its N to the face's Ta": 2.29}, "states": {"the surface alone": {"bonded_neighbours_Å": {"Ta65": "N49 2.12, N81 2.17, N84 2.22, N93 2.22, N96 2.29"}, "bader_charges_e": {"Ta65": 1.79}, "moments_muB": {"cell": 1.32, "Ta65": 0.04}, "work_function_eV": 2.44, "d_band_centres_from_the_fermi_level_eV": {"Ta65": -0.04}, "cell's_moment_by_method_muB": {"r²SCAN+rVV10": 1.3, "rev-vdW-DF2": 0.0, "optB88-vdW": 0.0, "RPBE": 0.7}, "dipole_e_Å": 1.02}, "the free molecule": {"bonded_neighbours_Å": {"N160": "H162 1.01, H161 1.01, H163 1.01", "H163": "N160 1.01"}, "bader_charges_e": {"N160": -1.05, "H163": 0.35}, "homo_lumo_gap_eV": {"r²SCAN+rVV10": 6.23}}, "the bound molecule": {"bonded_neighbours_Å": {"Ta65": "N49 2.22, N84 2.23, N93 2.23, N81 2.24, N96 2.28, N160 2.29", "N160": "H162 1.02, H161 1.02, H163 1.02, Ta65 2.29", "H163": "N160 1.02"}, "bader_charges_e": {"Ta65": 1.88, "N160": -1.14, "H163": 0.4, "sum over the atoms from the gas": 0.05}, "moments_muB": {"cell": 0.73, "Ta65": 0.0, "N160": 0.0, "H163": 0.0}, "work_function_eV": 2.22, "dipole_e_Å": 1.2}}, "vibrations": {"method": "r²SCAN+rVV10, harmonic, with imaginary wavenumbers written as negative", "moving_atoms": "H3N", "zero_point_energy_less_the_reactants_eV": 0.11, "wavenumbers_per_cm": [3528, 3506, 3385, 1632, 1608, 1177, 611, 600, 350, 161, 139, 81]}, "positions_Å": "N49 17.02 4.82 8.09; Ta65 17.15 4.70 10.30; N81 18.65 6.22 10.98; N84 18.66 3.08 10.60; N93 15.50 6.20 10.39; N96 15.52 3.11 10.36; N160 16.93 4.60 12.57; H161 16.12 5.15 12.86; H162 16.81 3.65 12.93; H163 17.76 5.01 12.98"}, "notes_on_the_binding": ["In optB88-vdW the atoms' moments differ much from r²SCAN+rVV10's in the surface alone and the bound molecule.", "In rev-vdW-DF2 the atoms' moments differ much from r²SCAN+rVV10's in the surface alone and the bound molecule."], "reactions": [{"sort": "the group's replacement by the co-reactant", "equation": "C₅H₁₄NSi* + NH₃ → SiMe₃(NMe₂) + NH₂*", "reacting_bonds": {"where_the_path's_search_began": "at a Ta atom bonded to five N, for the second molecule that was tried", "bonds_to_form": ["H161–C140"], "bonds_to_break": ["N160–H161"], "pairs_that_the_search_drew_together": ["N160–Ta77"], "bonds_free_to_break_or_stay": ["C140–Ta78", "N152–Ta74"]}, "outcome": "One saddle was found on the path.", "doubts": ["Some of these results are doubtful; see the notes after them."], "values": [{"quantity": "barrier, from the bound molecule to the highest saddle", "eV": {"r²SCAN+rVV10": 1.47, "optB88-vdW": 1.47, "rev-vdW-DF2": 1.42, "RPBE": 1.48}, "agreement": "The slab's 3 methods with dispersion span 0.05 eV, or 3% of r²SCAN+rVV10's value."}, {"quantity": "energy of the highest saddle, from the reactants apart", "eV": {"r²SCAN+rVV10": 0.17, "optB88-vdW": 0.24, "rev-vdW-DF2": 0.24, "RPBE": 0.93}, "agreement": "The slab's 3 methods with dispersion agree on the sign, and span 0.07 eV, or 41% of r²SCAN+rVV10's value. RPBE, without dispersion, has the same sign as r²SCAN+rVV10."}, {"quantity": "reaction energy with all the products on the surface, from the reactants apart", "eV": {"r²SCAN+rVV10": -0.2, "optB88-vdW": -0.17, "rev-vdW-DF2": -0.1, "RPBE": 0.51}, "agreement": "The slab's 3 methods with dispersion agree on the sign, and span 0.10 eV, or 50% of r²SCAN+rVV10's value. RPBE, without dispersion, has the opposite sign to r²SCAN+rVV10."}, {"quantity": "reaction energy with the by-product in the gas, from the reactants apart", "eV": {"r²SCAN+rVV10": 0.44, "optB88-vdW": 0.37, "rev-vdW-DF2": 0.23, "RPBE": -1.62}, "agreement": "The slab's 3 methods with dispersion agree on the sign, and span 0.21 eV, or 48% of r²SCAN+rVV10's value. RPBE, without dispersion, has the opposite sign to r²SCAN+rVV10."}, {"quantity": "desorption energy of the by-product, which includes the surface's relaxation afterwards, with no barrier searched for", "eV": {"r²SCAN+rVV10": 0.64, "optB88-vdW": 0.53, "rev-vdW-DF2": 0.33, "RPBE": -2.13}, "agreement": "The slab's 3 methods with dispersion agree on the sign, and span 0.31 eV, or 48% of r²SCAN+rVV10's value. RPBE, without dispersion, has the opposite sign to r²SCAN+rVV10."}], "notes": ["In optB88-vdW the atoms' moments differ much from r²SCAN+rVV10's in the surface before the step, the saddle, the path's end, the adsorbed complex and the surface after the step.", "In rev-vdW-DF2 the atoms' moments differ much from r²SCAN+rVV10's in the surface before the step, the saddle, the path's end, the adsorbed complex and the surface after the step.", "In RPBE the atoms' moments differ much from r²SCAN+rVV10's in the saddle, the path's end and the surface after the step."], "states": [{"state": "the path's start", "is": "a minimum", "energy_eV": -0.8, "lengths_Å": {"H161–C140": 2.59, "N160–H161": 1.01, "N160–Ta77": 2.25, "C140–Ta78": 2.25, "N152–Ta74": 2.43}}, {"state": "the saddle", "is": "a saddle", "energy_eV": 0.17, "lengths_Å": {"H161–C140": 1.32, "N160–H161": 1.41, "N160–Ta77": 2.13, "C140–Ta78": 2.55, "N152–Ta74": 2.46}, "angles_deg": {"N160–H161–C140": 168, "Ta78–C140–H161": 78}, "imaginary_wavenumber_per_cm": 1160, "bonded_neighbours_Å": {"Ta74": "N89 2.15, N90 2.18, N58 2.20, N86 2.23, N85 2.35, N152 2.46", "Ta77": "N160 2.13, N92 2.17, N93 2.20, N89 2.20, N96 2.23, N61 2.27", "Ta78": "N90 2.19, N62 2.19, N89 2.22, N93 2.24, N94 2.25, H141 2.21, C140 2.55", "C140": "H142 1.10, H141 1.10, H161 1.32, Si139 1.83, Ta78 2.55", "N152": "C153 1.48, C151 1.48, Si139 1.83, Ta74 2.46", "N160": "H162 1.01, H163 1.02, Ta77 2.13", "H161": "C140 1.32"}, "bader_charges_e": {"Ta74": 1.98, "Ta77": 2.14, "Ta78": 1.93, "C140": -1.18, "N152": -1.45, "N160": -1.23, "H161": 0.39}, "moments_muB": {"cell": 0.97, "Ta74": 0.01, "Ta77": 0.01, "Ta78": 0.01, "C140": 0.0, "N152": 0.0, "N160": 0.0, "H161": 0.0}, "work_function_eV": 2.3, "dipole_e_Å": 1.17, "other_bonds_since_the_reactants": "Ta78–H141 formed"}, {"state": "the path's end", "is": "a minimum", "energy_eV": -0.2, "lengths_Å": {"H161–C140": 1.1, "N160–H161": 2.15, "N160–Ta77": 2.05, "C140–Ta78": 2.81, "N152–Ta74": 2.51}, "bonded_neighbours_Å": {"Ta74": "N90 2.17, N89 2.17, N58 2.19, N86 2.22, N85 2.35, N152 2.51", "Ta77": "N160 2.05, N92 2.16, N93 2.19, N96 2.21, N89 2.23, N61 2.31", "Ta78": "N62 2.13, N90 2.19, N89 2.22, N94 2.23, N93 2.26", "C140": "H142 1.09, H141 1.10, H161 1.10, Si139 1.85", "N152": "C153 1.48, C151 1.48, Si139 1.81, Ta74 2.51", "N160": "H162 1.01, H163 1.01, Ta77 2.05", "H161": "C140 1.10"}, "bader_charges_e": {"Ta74": 1.96, "Ta77": 2.25, "Ta78": 1.88, "C140": -0.85, "N152": -1.47, "N160": -1.26, "H161": 0.08}, "moments_muB": {"cell": 1.09, "Ta74": 0.01, "Ta77": 0.01, "Ta78": 0.01, "C140": 0.0, "N152": 0.0, "N160": 0.0, "H161": 0.0}, "work_function_eV": 2.27, "dipole_e_Å": 1.21}, {"state": "the surface after the step", "is": "a minimum", "lengths_Å": {"N160–Ta77": 2.03}, "bonded_neighbours_Å": {"Ta74": "N58 2.12, N90 2.15, N89 2.15, N86 2.18, N85 2.39", "Ta77": "N160 2.03, N92 2.14, N93 2.18, N89 2.24, N96 2.25, N61 2.35", "Ta78": "N62 2.13, N90 2.15, N94 2.20, N89 2.22, N93 2.35", "N160": "H162 1.01, H163 1.01, Ta77 2.03"}, "bader_charges_e": {"Ta74": 1.84, "Ta77": 2.28, "Ta78": 1.79, "N160": -1.26}, "moments_muB": {"cell": 0.45, "Ta74": 0.03, "Ta77": 0.0, "Ta78": -0.02, "N160": 0.0}, "work_function_eV": 2.57, "dipole_e_Å": 0.91}, {"state": "the leaving gas", "is": "a molecule of SiC₅H₁₅N", "lengths_Å": {"H161–C140": 1.09}, "bonded_neighbours_Å": {"C140": "H161 1.09, H141 1.09, H142 1.09, Si139 1.88", "N152": "C153 1.45, C151 1.45, Si139 1.74", "H161": "C140 1.09"}, "bader_charges_e": {"C140": -0.72, "N152": -1.51, "H161": -0.01}, "homo_lumo_gap_eV": {"r²SCAN+rVV10": 4.76}}], "vibrations_at_its_top": {"method": "r²SCAN+rVV10, harmonic, with imaginary wavenumbers written as negative", "moving_atoms": "C5H17N2Si", "zero_point_energy_less_the_reactants_eV": -0.03, "wavenumbers_per_cm": [3603, 3445, 3151, 3113, 3098, 3086, 3084, 3083, 3059, 3022, 3014, 3010, 3001, 2983, 2954, 2916, 1587, 1509, 1502, 1490, 1483, 1477, 1462, 1457, 1456, 1446, 1441, 1437, 1415, 1356, 1273, 1264, 1252, 1185, 1146, 1120, 1046, 978, 936, 891, 865, 829, 775, 772, 744, 706, 702, 687, 673, 618, 585, 570, 479, 464, 407, 391, 386, 357, 344, 313, 304, 269, 254, 245, 236, 217, 212, 206, 167, 155, 140, 113, 85, 82, -1162]}, "positions_Å": {"the saddle": "N58 10.83 7.58 8.14; N61 13.92 4.46 8.05; N62 13.97 7.97 8.08; Ta74 10.98 7.82 10.32; Ta77 13.97 4.70 10.30; Ta78 13.90 7.73 10.26; N85 9.30 6.18 10.34; N86 9.30 9.28 10.33; N89 12.34 6.17 10.48; N90 12.49 9.36 10.64; N92 12.44 3.18 10.63; N93 15.55 6.22 10.37; N94 15.53 9.29 10.32; N96 15.54 3.12 10.36; Si139 12.40 8.14 13.68; C140 13.94 7.64 12.81; H141 14.31 8.54 12.28; H142 14.73 7.50 13.56; C143 12.30 9.96 13.99; H144 13.19 10.24 14.57; H145 11.43 10.23 14.59; H146 12.31 10.56 13.08; C147 12.37 7.33 15.37; H148 11.42 7.47 15.90; H149 13.14 7.82 15.98; H150 12.60 6.27 15.35; C151 10.64 6.21 13.09; N152 10.90 7.63 12.77; C153 9.75 8.39 13.28; H154 11.49 5.61 12.75; H155 9.73 5.89 12.59; H156 10.51 6.06 14.17; H157 9.82 9.43 12.98; H158 9.66 8.32 14.37; H159 8.83 7.98 12.84; N160 14.19 4.97 12.40; H161 13.98 6.36 12.49; H162 13.63 4.37 12.98; H163 15.15 4.85 12.71", "the surface after the step": "N58 10.81 7.60 8.14; N61 13.94 4.47 8.08; N62 14.04 7.96 8.09; Ta74 10.99 7.89 10.23; Ta77 13.99 4.71 10.42; Ta78 13.83 7.88 10.21; N85 9.31 6.19 10.36; N86 9.32 9.29 10.34; N89 12.36 6.24 10.45; N90 12.42 9.31 10.95; N92 12.52 3.17 10.57; N93 15.53 6.26 10.38; N94 15.52 9.28 10.36; N96 15.57 3.11 10.33; N160 14.20 4.90 12.42; H162 13.83 4.31 13.15; H163 14.75 5.64 12.84"}, "notes_on_the_results": {"doubts": ["The path's start lies 0.50 eV above the adsorbed complex. No path up to it was converged, so a higher saddle may lie there.", "The single point of the surface before the step, whose energy is the one used, lies 0.05 eV below the run that made its structure, so the two are probably in different electronic states.", "The single point of the path's start has a force of 0.22 eV/Å, where the run that made its structure had 0.02. That run had no spin, and the single point has moments.", "The single point of the saddle has a force of 0.21 eV/Å, where the run that made its structure had 0.02. That run had no spin, and the single point has moments.", "The single point of the path's end has a force of 0.18 eV/Å, where the run that made its structure had 0.02. That run had no spin, and the single point has moments.", "The single point of the adsorbed complex, whose energy is the one used, lies 0.05 eV below the run that made its structure, so the two are probably in different electronic states.", "The single point of the surface after the step has a force of 0.15 eV/Å, where the run that made its structure had 0.02. That run had no spin, and the single point has moments."]}}], "rates": {"about": "Rates are by transition-state theory, from each named method's energies on r²SCAN+rVV10's structures, with a value for each temperature. The spread is the range of the methods' logarithms. rev-vdW-DF2 and optB88-vdW are close kin, so their agreement shows little. Gases are ideal, with their translation, rigid rotation, symmetry number and spin. Calculated vibrations are r²SCAN+rVV10's harmonic ones, of the whole molecule and of the surface's light atoms that it engages. A small imaginary one counts as real, and any under 50 cm⁻¹ is raised to that. Every site is taken to cover 0.2 nm², to match the calculated one, to ignore its neighbours and to trap each molecule that strikes it while it's empty. Desorption follows from that by detailed balance. “At once” marks a constant over kT/h, about 10¹³ s⁻¹, where this theory fails and no spread is given. A reaction's rate is how fast an unreacted site is converted for good, if that were its only reaction. A layer's group that leaves as a molecule counts as lost only once it's in the gas. The rate includes the wait for a molecule, so it can't exceed the collisions, and methods that all reach that limit may still differ on the barrier. Tunnelling, other conformers and a weakly bound molecule's free gliding are left out, so the spread isn't the whole error. These are single steps on an ideal face, and not rates of growth.", "celsius": [150, 250, 350, 450], "gas_pressure_Pa": 10, "log10_collisions_with_a_site_per_second": [4.8, 4.7, 4.7, 4.7], "the_whole_molecule": {"vibrations": "calculated", "entropy_of_adsorption_J_per_mol_K_at_250_C_and_1_bar": -140, "desorption": {"log10_prefactor_per_second_at_250_C": 15.8, "arrhenius_activation_energy_eV_at_250_C": {"r²SCAN+rVV10": 1.18, "rev-vdW-DF2": 1.05, "optB88-vdW": 1.1}, "log10_rate_constant_per_second": {"r²SCAN+rVV10": [1.8, 4.5, 6.3, 7.6], "rev-vdW-DF2": [3.3, 5.7, 7.3, 8.5], "optB88-vdW": [2.7, 5.2, 6.9, 8.1], "spread": [1.5, 1.2, 1.0, 0.9]}}, "log10_share_of_sites_taken_if_it_did_not_react": {"r²SCAN+rVV10": [0.0, -0.2, -1.6, -2.9], "rev-vdW-DF2": [0.0, -1.0, -2.6, -3.8], "optB88-vdW": [0.0, -0.6, -2.2, -3.4], "spread": [0.0, 0.8, 1.0, 0.9]}}, "reactions": [{"equation": "C₅H₁₄NSi* + NH₃ → SiMe₃(NMe₂) + NH₂*", "vibrations": "calculated", "over_its_transition_state_from_the_bound_molecule": {"log10_prefactor_per_second_at_250_C": 12.0, "arrhenius_activation_energy_eV_at_250_C": {"r²SCAN+rVV10": 1.33, "rev-vdW-DF2": 1.28, "optB88-vdW": 1.33}, "log10_rate_constant_per_second": {"r²SCAN+rVV10": [-3.8, -0.8, 1.3, 2.7], "rev-vdW-DF2": [-3.2, -0.3, 1.7, 3.1], "optB88-vdW": [-3.8, -0.8, 1.3, 2.8], "spread": [0.6, 0.5, 0.4, 0.4]}}, "log10_reverse_rate_constant_per_second": {"r²SCAN+rVV10": [9.1, 9.7, 10.1, 10.4], "rev-vdW-DF2": [9.5, 10.0, 10.4, 10.6], "optB88-vdW": [8.6, 9.3, 9.8, 10.1], "spread": [0.9, 0.7, 0.6, 0.5]}, "desorption_of_its_by_product": "at once", "log10_chance_that_a_colliding_molecule_reacts_before_it_leaves": {"r²SCAN+rVV10": [-5.6, -5.3, -5.0, -4.8], "rev-vdW-DF2": [-6.4, -6.0, -5.6, -5.3], "optB88-vdW": [-6.5, -6.0, -5.6, -5.3], "spread": [0.9, 0.7, 0.6, 0.5]}, "log10_rate_per_site_per_second": {"r²SCAN+rVV10": [-3.8, -1.0, -0.3, -0.1], "rev-vdW-DF2": [-3.2, -1.3, -0.9, -0.6], "optB88-vdW": [-3.8, -1.4, -0.9, -0.7], "spread": [0.6, 0.4, 0.6, 0.6]}}]}, "notes_on_the_results": {"doubts": ["The layer is crowded, in that its weakest molecule gains 0.5 eV less than a lone one in r²SCAN+rVV10. Any one molecule's loss can relieve that, so a fast loss may only thin the layer.", "The single point of the surface alone, whose energy is the one used, lies 0.05 eV below the run that made its structure, so the two are probably in different electronic states.", "The single point of the bound molecule, whose energy is the one used, lies 0.05 eV below the run that made its structure, so the two are probably in different electronic states."]}, "run_times": ["r²SCAN+rVV10 relaxation, with the learned potential PET-MAD choosing the steps, 6 runs (141 to 163 atoms): 1,205 to 3,284 s each on 16 vCPUs (Intel Xeon).", "r²SCAN+rVV10 single point, with a search for lower electronic states, 9 runs (141 to 163 atoms): 3,572 to 5,460 s each on 32 vCPUs (AMD EPYC, Intel Xeon).", "r²SCAN+rVV10 relaxation of a molecule in the DFT code, with the learned potential PET-MAD choosing the steps, 2 runs (4 to 22 atoms): 13 to 54 s each on 8 vCPUs (AMD EPYC).", "r²SCAN+rVV10 single point of a molecule in the DFT code, with a search for lower electronic states, 2 runs (4 to 22 atoms): 14 to 37 s each on 8 vCPUs (AMD EPYC).", "search for the step's paths with the learned potential PET-MAD and D3(BJ) (163 atoms): 3,270 s on 32 vCPUs (AMD EPYC).", "r²SCAN+rVV10 search for saddles and their ends in the DFT code, with the learned potential PET-MAD choosing the steps (163 atoms): 10,764 s on 16 vCPUs (Intel Xeon).", "anneals by molecular dynamics, and relaxations with a learned potential, and not DFT (141 atoms): 81 s on one shared H100.", "rev-vdW-DF2 single point of a molecule in the DFT code, with a search for lower electronic states, 2 runs (4 to 22 atoms): 10 to 35 s each on 8 vCPUs (AMD EPYC).", "optB88-vdW single point of a molecule in the DFT code, with a search for lower electronic states, 2 runs (4 to 22 atoms): 10 to 35 s each on 8 vCPUs (AMD EPYC).", "RPBE single point of a molecule in the DFT code, with a search for lower electronic states, 2 runs (4 to 22 atoms): 6 to 22 s each on 8 vCPUs (AMD EPYC).", "rev-vdW-DF2 single point, with a search for lower electronic states (159 atoms): 719 s on 32 vCPUs (Intel Xeon).", "optB88-vdW single point, with a search for lower electronic states (159 atoms): 464 s on 32 vCPUs (AMD EPYC).", "RPBE single point, with a search for lower electronic states (159 atoms): 1,269 s on 32 vCPUs (AMD EPYC).", "rev-vdW-DF2 single points on 4 structures in the DFT code, with a search for lower electronic states (163 atoms): 2,491 s on 32 vCPUs (Intel Xeon).", "optB88-vdW single points on 4 structures in the DFT code, with a search for lower electronic states (163 atoms): 2,303 s on 32 vCPUs (Intel Xeon).", "RPBE single points on 4 structures in the DFT code, with a search for lower electronic states (163 atoms): 6,846 s on 32 vCPUs (Intel Xeon).", "r²SCAN+rVV10 force constants by finite differences in the DFT code, 8 runs (141 to 163 atoms): 1,521 to 10,679 s each on 16 vCPUs (AMD EPYC, Intel Xeon).", "r²SCAN+rVV10 force constants by finite differences in the DFT code, 2 runs (4 to 22 atoms): 52 to 966 s each on 8 vCPUs (AMD EPYC)."]}